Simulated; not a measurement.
{"formula": "MgTe", "space_group": "F-43m", "property": "self-trapping of a carrier as a small polaron", "of": {"carrier": "electron"}, "method": {"name": "r²SCAN+rVV10 supercell at one k-point, searched from several distortions in PBEsol, with the carrier's self-interaction avoided by taking its energy from an orbital of the distorted, neutral cell and its forces from a run with a twentieth of it", "program": "VASP 6.6.1, with our DFT code for the permittivities", "known_error": "In 34 cases in oxides and halides, of which only three were free holes, it agreed with measurement on whether a carrier traps itself."}, "notes": ["A starting distortion around a single atom was calculated for Mg, and for no other element.", "The values leave out spin–orbit coupling.", "The remaining notes are on the crystal's structure and ground state.", "The gap in r²SCAN+rVV10 is typically 20 to 30% too narrow, by our tests.", "With spin–orbit coupling a gap in r²SCAN+rVV10 is usually too narrow, so it needn't be nearer the real one than the gap without."], "values": {"trapping_energy_eV": 0.0}, "structure": {"cell": {"a": 6.441}, "sites": [["Mg", "4a", 0, 0, 0], ["Te", "4c", 0.25, 0.25, 0.25]], "relaxed_in": "r²SCAN+rVV10", "starting_structure": "a calculated one from the Open Quantum Materials Database"}, "ground_state": {"method": "r²SCAN+rVV10", "program": "our DFT code", "energy_above_hull_meV_per_atom": 0, "magnetic_order": "none"}, "notes_on_the_results": {"notes": ["The supercell has 54 atoms, and its images lie 13.7 Å apart. In that cell, at one mean-value k-point, away from Γ, VASP relaxed one starting distortion with PBEsol, in which it never bound the electron, and then that one with r²SCAN+rVV10. In r²SCAN+rVV10, at that k-point, the undistorted cell's lowest empty orbital is 59% on Te and 41% on Mg, counting only what lies within spheres about the atoms, which would miss much of it if it is s-like.", "No self-trapped electron was found. From the likeliest starting structure it spread too far to count as localised in both functionals, even when the forces that it exerts on the atoms were artificially increased. So the trapping energy is given as 0. A large polaron, wider than the cell, isn't ruled out."]}, "run_times": {"this_property": ["Our DFT code, r²SCAN single point, 2 runs (2 atoms): 3 s (5×5×5 k-mesh) and 4 s (8×8×8 k-mesh) on 4 vCPUs (Intel Xeon).", "Our DFT code, r²SCAN single point with band energies, 2 runs (2 atoms, 5×5×5 k-mesh): 3 s (bands at 11 k-points) and 4 s (bands at 47 k-points) on 4 vCPUs.", "Our DFT code, r²SCAN DFPT Γ-point phonons, permittivity and Born charges with their ground state (2 atoms, 5×5×5 k-mesh, further k-points of its own for the field's response): 11 s on 4 vCPUs (AMD EPYC).", "pydefect, finite-size charge corrections: 2 s on 4 vCPUs (Intel Xeon)."]}}